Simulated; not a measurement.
{"material": "amorphous Sm₀.₉Ta₀.₁O₁.₆ on GaN", "family": "amorphous insulators on GaN and silicon carbide", "design": {"channel": "GaN", "host": "Sm", "guest": "Ta", "share": 0.1, "nitrogen": 0}, "what": "one periodic stack of amorphous Sm₀.₉Ta₀.₁O₁.₆ and GaN(0001), with two interfaces", "formula": "Ga120Sm36Ta4H18N120O73", "method": "Quenched from the melt with the learned potential PET-MAD, and partly relaxed in r²SCAN (our DFT code) with the channel's inner planes held. The barriers use this stack's line-up, HSE06 edges for the channel, and dielectric-dependent PBE0 edges for the vibrating glass. The channel is two mirrored halves, whose backs are capped with hydrogen and face each other across a gap.", "check_against_measurements": {"summary": "Barriers for holes were compared with 18 photoemission values from three groups, mostly of simple oxides on GaN. A change of insulator within one group's values was 0.63 eV off, against 1.03 eV for predicting no change, but among the metal oxides alone it was hardly better than predicting no change. Barriers for electrons failed the same check (1.6 eV off, no better than no change), and oxynitrides, the interface's own dipole and the other properties are unchecked.", "properties": {"barrier for holes": {"bar": "missed, with an error in a change of 0.63 eV, where 0.5 was allowed and predicting no change gives 1.03", "least_change_taken_as_resolved": "0.65 eV"}}, "failed": {"barrier for electrons": "an error in a change of 1.63 eV, against a bar of 0.50 and 1.60 for predicting no change"}}, "known_limit": "Against 12 measured cases on GaN and SiC, ten of this method's conduction edges were within about 0.8 eV, as often high as low. MgO's was about 3 eV too low, and that of an oxide of Al and Ti 1.5 eV too high. So a change in the barrier for electrons between insulators was no better than predicting none. Where our DFT code holds a lanthanide's 4f shell in the core, it uses pslibrary's PAW files with an added f projector. That projector was set by agreement with VASP, so a repeat in VASP isn't wholly independent.", "caveats": ["The learned potential treated Sm as Y. DFT has Sm with its 4f shell in the core, so the edges leave out any 4f levels.", "By our own rule, a cell is partly crystallised if its cations' strongest Bragg peak is over half a perfect crystal's. Glassy ones have 0.15 to 0.4 of it, and some lie between.", "The hybrid's gaps of these glasses can miss those of real films by about 2 eV either way. Silica's is 9.9 eV against a measured 8.9 (Afanas'ev and Stesmans, 2000), and MgO's barriers on GaN are 2.3 eV for holes and 0.1 for electrons, against a measured 1.2 and 2.8 (Supardan and colleagues, 2019)."], "quench_ps": 13.8, "partly_crystallised": false, "strongest_bragg_peak_of_the_cations": 0.269, "barriers_ev": {"electrons": 1.902, "holes": 0.302}, "r2scan_gap_at_one_k_point_ev": 1.452, "largest_force_left_ev_angstrom": 0.111, "structure_from_learned_potential": {"lattice_angstrom": [[9.567, 5.524, 0.0], [-9.567, 5.524, 0.0], [0.0, 0.0, 47.546]], "sites_fractional": [["Ga", 0.9983, 0.5013, 0.5827], ["Ga", 0.1646, 0.8343, 0.5939], ["Ga", 0.0052, 0.0006, 0.5886], ["Ga", 0.1617, 0.3304, 0.5879], ["Ga", 0.3265, 0.661, 0.5945], ["Ga", 0.337, 0.1749, 0.5909], ["Ga", 0.4944, 0.5015, 0.5893], ["Ga", 0.6648, 0.8323, 0.5833], ["Ga", 0.4977, 0.0016, 0.5928], ["Ga", 0.6686, 0.3319, 0.5901], ["Ga", 0.8298, 0.6673, 0.5926], ["Ga", 0.8301, 0.1652, 0.5882], ["N", 0.1669, 0.67, 0.5776], ["N", 0.331, 1.0, 0.5783], ["N", 0.1689, 0.1682, 0.5753], ["N", 0.3264, 0.5006, 0.5762], ["N", 0.4945, 0.8307, 0.579], ["N", 0.5051, 0.3387, 0.5762], ["N", 0.6654, 0.6665, 0.5759], ["N", 0.8342, 0.9988, 0.5758], ["N", 0.6628, 0.1626, 0.5762], ["N", 0.8321, 0.5028, 0.5763], ["N", 0.9988, 0.8301, 0.5776], ["N", 0.9949, 0.3326, 0.575], ["Ga", 0.1691, 0.6697, 0.5356], ["Ga", 0.3327, 0.0002, 0.5368], ["Ga", 0.1681, 0.1669, 0.5349], ["Ga", 0.3328, 0.5008, 0.5356], ["Ga", 0.4971, 0.8331, 0.5359], ["Ga", 0.5002, 0.3335, 0.5356], ["Ga", 0.6668, 0.665, 0.5348], ["Ga", 0.8349, 0.0007, 0.5344], ["Ga", 0.6652, 0.1659, 0.5355], ["Ga", 0.8311, 0.5003, 0.5349], ["Ga", 0.0003, 0.832, 0.5363], ["Ga", 0.9997, 0.3323, 0.534], ["N", 0.0, 0.5, 0.522], ["N", 0.1667, 0.8333, 0.522], ["N", 0.0, 0.0, 0.522], ["N", 0.1667, 0.3333, 0.522], ["N", 0.3333, 0.6667, 0.522], ["N", 0.3333, 0.1667, 0.522], ["N", 0.5, 0.5, 0.522], ["N", 0.6667, 0.8333, 0.522], ["N", 0.5, 0.0, 0.522], ["N", 0.6667, 0.3333, 0.522], ["N", 0.8333, 0.6667, 0.522], ["N", 0.8333, 0.1667, 0.522], ["Ga", 0.0, 0.5, 0.4809], ["Ga", 0.1667, 0.8333, 0.4809], ["Ga", 0.0, 0.0, 0.4809], ["Ga", 0.1667, 0.3333, 0.4809], ["Ga", 0.3333, 0.6667, 0.4809], ["Ga", 0.3333, 0.1667, 0.4809], ["Ga", 0.5, 0.5, 0.4809], ["Ga", 0.6667, 0.8333, 0.4809], ["Ga", 0.5, 0.0, 0.4809], ["Ga", 0.6667, 0.3333, 0.4809], ["Ga", 0.8333, 0.6667, 0.4809], ["Ga", 0.8333, 0.1667, 0.4809], ["N", 0.1667, 0.6667, 0.4674], ["N", 0.3333, 1.0, 0.4674], ["N", 0.1667, 0.1667, 0.4674], ["N", 0.3333, 0.5, 0.4674], ["N", 0.5, 0.8333, 0.4674], ["N", 0.5, 0.3333, 0.4674], ["N", 0.6667, 0.6667, 0.4674], ["N", 0.8333, 1.0, 0.4674], ["N", 0.6667, 0.1667, 0.4674], ["N", 0.8333, 0.5, 0.4674], ["N", 0.0, 0.8333, 0.4674], ["N", 1.0, 0.3333, 0.4674], ["Ga", 0.1667, 0.6667, 0.4262], ["Ga", 0.3333, 1.0, 0.4262], ["Ga", 0.1667, 0.1667, 0.4262], ["Ga", 0.3333, 0.5, 0.4262], ["Ga", 0.5, 0.8333, 0.4262], ["Ga", 0.5, 0.3333, 0.4262], ["Ga", 0.6667, 0.6667, 0.4262], ["Ga", 0.8333, 1.0, 0.4262], ["Ga", 0.6667, 0.1667, 0.4262], ["Ga", 0.8333, 0.5, 0.4262], ["Ga", 0.0, 0.8333, 0.4262], ["Ga", 1.0, 0.3333, 0.4262], ["N", 0.0, 0.5, 0.4128], ["N", 0.1667, 0.8333, 0.4128], ["N", 0.0, 0.0, 0.4128], ["N", 0.1667, 0.3333, 0.4128], ["N", 0.3333, 0.6667, 0.4128], ["N", 0.3333, 0.1667, 0.4128], ["N", 0.5, 0.5, 0.4128], ["N", 0.6667, 0.8333, 0.4128], ["N", 0.5, 0.0, 0.4128], ["N", 0.6667, 0.3333, 0.4128], ["N", 0.8333, 0.6667, 0.4128], ["N", 0.8333, 0.1667, 0.4128], ["Ga", 0.0, 0.5, 0.3716], ["Ga", 0.1667, 0.8333, 0.3716], ["Ga", 0.0, 0.0, 0.3716], ["Ga", 0.1667, 0.3333, 0.3716], ["Ga", 0.3333, 0.6667, 0.3716], ["Ga", 0.3333, 0.1667, 0.3716], ["Ga", 0.5, 0.5, 0.3716], ["Ga", 0.6667, 0.8333, 0.3716], ["Ga", 0.5, 0.0, 0.3716], ["Ga", 0.6667, 0.3333, 0.3716], ["Ga", 0.8333, 0.6667, 0.3716], ["Ga", 0.8333, 0.1667, 0.3716], ["N", 0.1667, 0.6667, 0.3582], ["N", 0.3333, 1.0, 0.3582], ["N", 0.1667, 0.1667, 0.3582], ["N", 0.3333, 0.5, 0.3582], ["N", 0.5, 0.8333, 0.3582], ["N", 0.5, 0.3333, 0.3582], ["N", 0.6667, 0.6667, 0.3582], ["N", 0.8333, 1.0, 0.3582], ["N", 0.6667, 0.1667, 0.3582], ["N", 0.8333, 0.5, 0.3582], ["N", 0.0, 0.8333, 0.3582], ["N", 1.0, 0.3333, 0.3582], ["H", 0.3333, 1.0, 0.3367], ["H", 0.1667, 0.1667, 0.3367], ["H", 0.3333, 0.5, 0.3367], ["H", 0.5, 0.8333, 0.3367], ["H", 0.6667, 0.6667, 0.3367], ["H", 0.6667, 0.1667, 0.3367], ["H", 0.8333, 0.5, 0.3367], ["H", 0.0, 0.8333, 0.3367], ["H", 1.0, 0.3333, 0.3367], ["Ga", 0.9982, 0.5033, 0.9959], ["Ga", 0.1597, 0.8302, 0.9983], ["Ga", 0.0031, 0.0063, 0.0005], ["Ga", 0.1663, 0.3325, 0.0064], ["Ga", 0.3295, 0.6694, 0.9991], ["Ga", 0.3463, 0.1782, 0.9983], ["Ga", 0.5005, 0.5062, 0.0001], ["Ga", 0.6738, 0.8385, 0.0018], ["Ga", 0.4999, 0.0001, 0.0069], ["Ga", 0.6732, 0.332, 0.9995], ["Ga", 0.824, 0.6623, 0.9984], ["Ga", 0.8335, 0.1628, 0.9954], ["N", 0.163, 0.6667, 0.0127], ["N", 0.3313, 0.0011, 0.0123], ["N", 0.1767, 0.1709, 0.0143], ["N", 0.3312, 0.5031, 0.0137], ["N", 0.4993, 0.8323, 0.0139], ["N", 0.5087, 0.341, 0.0132], ["N", 0.6645, 0.6685, 0.0148], ["N", 0.8382, 0.0073, 0.0143], ["N", 0.6703, 0.1644, 0.0135], ["N", 0.8358, 0.5002, 0.0131], ["N", 0.9946, 0.833, 0.0127], ["N", 0.9977, 0.3338, 0.0111], ["Ga", 0.1653, 0.6662, 0.0537], ["Ga", 0.3308, 0.9998, 0.0547], ["Ga", 0.1679, 0.1657, 0.0554], ["Ga", 0.3348, 0.5018, 0.0552], ["Ga", 0.5, 0.8316, 0.0553], ["Ga", 0.5016, 0.3345, 0.0541], ["Ga", 0.6673, 0.6666, 0.0549], ["Ga", 0.8344, 0.0018, 0.0546], ["Ga", 0.6693, 0.1682, 0.0549], ["Ga", 0.8343, 0.5008, 0.0538], ["Ga", 0.9984, 0.8325, 0.0538], ["Ga", 0.9974, 0.3337, 0.0539], ["N", 0.0, 0.5, 0.0681], ["N", 0.1667, 0.8333, 0.0681], ["N", 0.0, 0.0, 0.0681], ["N", 0.1667, 0.3333, 0.0681], ["N", 0.3333, 0.6667, 0.0681], ["N", 0.3333, 0.1667, 0.0681], ["N", 0.5, 0.5, 0.0681], ["N", 0.6667, 0.8333, 0.0681], ["N", 0.5, 0.0, 0.0681], ["N", 0.6667, 0.3333, 0.0681], ["N", 0.8333, 0.6667, 0.0681], ["N", 0.8333, 0.1667, 0.0681], ["Ga", 0.0, 0.5, 0.1092], ["Ga", 0.1667, 0.8333, 0.1092], ["Ga", 0.0, 0.0, 0.1092], ["Ga", 0.1667, 0.3333, 0.1092], ["Ga", 0.3333, 0.6667, 0.1092], ["Ga", 0.3333, 0.1667, 0.1092], ["Ga", 0.5, 0.5, 0.1092], ["Ga", 0.6667, 0.8333, 0.1092], ["Ga", 0.5, 0.0, 0.1092], ["Ga", 0.6667, 0.3333, 0.1092], ["Ga", 0.8333, 0.6667, 0.1092], ["Ga", 0.8333, 0.1667, 0.1092], ["N", 0.1667, 0.6667, 0.1227], ["N", 0.3333, 1.0, 0.1227], ["N", 0.1667, 0.1667, 0.1227], ["N", 0.3333, 0.5, 0.1227], ["N", 0.5, 0.8333, 0.1227], ["N", 0.5, 0.3333, 0.1227], ["N", 0.6667, 0.6667, 0.1227], ["N", 0.8333, 1.0, 0.1227], ["N", 0.6667, 0.1667, 0.1227], ["N", 0.8333, 0.5, 0.1227], ["N", 0.0, 0.8333, 0.1227], ["N", 1.0, 0.3333, 0.1227], ["Ga", 0.1667, 0.6667, 0.1639], ["Ga", 0.3333, 1.0, 0.1639], ["Ga", 0.1667, 0.1667, 0.1639], ["Ga", 0.3333, 0.5, 0.1639], ["Ga", 0.5, 0.8333, 0.1639], ["Ga", 0.5, 0.3333, 0.1639], ["Ga", 0.6667, 0.6667, 0.1639], ["Ga", 0.8333, 1.0, 0.1639], ["Ga", 0.6667, 0.1667, 0.1639], ["Ga", 0.8333, 0.5, 0.1639], ["Ga", 0.0, 0.8333, 0.1639], ["Ga", 1.0, 0.3333, 0.1639], ["N", 0.0, 0.5, 0.1773], ["N", 0.1667, 0.8333, 0.1773], ["N", 0.0, 0.0, 0.1773], ["N", 0.1667, 0.3333, 0.1773], ["N", 0.3333, 0.6667, 0.1773], ["N", 0.3333, 0.1667, 0.1773], ["N", 0.5, 0.5, 0.1773], ["N", 0.6667, 0.8333, 0.1773], ["N", 0.5, 0.0, 0.1773], ["N", 0.6667, 0.3333, 0.1773], ["N", 0.8333, 0.6667, 0.1773], ["N", 0.8333, 0.1667, 0.1773], ["Ga", 0.0, 0.5, 0.2185], ["Ga", 0.1667, 0.8333, 0.2185], ["Ga", 0.0, 0.0, 0.2185], ["Ga", 0.1667, 0.3333, 0.2185], ["Ga", 0.3333, 0.6667, 0.2185], ["Ga", 0.3333, 0.1667, 0.2185], ["Ga", 0.5, 0.5, 0.2185], ["Ga", 0.6667, 0.8333, 0.2185], ["Ga", 0.5, 0.0, 0.2185], ["Ga", 0.6667, 0.3333, 0.2185], ["Ga", 0.8333, 0.6667, 0.2185], ["Ga", 0.8333, 0.1667, 0.2185], ["N", 0.1667, 0.6667, 0.232], ["N", 0.3333, 1.0, 0.232], ["N", 0.1667, 0.1667, 0.232], ["N", 0.3333, 0.5, 0.232], ["N", 0.5, 0.8333, 0.232], ["N", 0.5, 0.3333, 0.232], ["N", 0.6667, 0.6667, 0.232], ["N", 0.8333, 1.0, 0.232], ["N", 0.6667, 0.1667, 0.232], ["N", 0.8333, 0.5, 0.232], ["N", 0.0, 0.8333, 0.232], ["N", 1.0, 0.3333, 0.232], ["H", 0.3333, 1.0, 0.2534], ["H", 0.1667, 0.1667, 0.2534], ["H", 0.3333, 0.5, 0.2534], ["H", 0.5, 0.8333, 0.2534], ["H", 0.6667, 0.6667, 0.2534], ["H", 0.6667, 0.1667, 0.2534], ["H", 0.8333, 0.5, 0.2534], ["H", 0.0, 0.8333, 0.2534], ["H", 1.0, 0.3333, 0.2534], ["O", 0.5296, 0.2183, 0.6779], ["Ta", 0.1771, 0.9084, 0.7206], ["O", 0.7454, 0.5463, 0.6829], ["O", 0.4748, 0.1627, 0.8457], ["O", 0.6766, 0.3028, 0.9616], ["O", 0.0217, 0.3258, 0.7665], ["Sm", 0.6845, 0.9699, 0.8721], ["O", 0.0692, 0.9428, 0.7505], ["O", 0.5196, 0.3549, 0.7392], ["O", 0.1194, 0.3076, 0.6256], ["O", 0.6895, 0.8525, 0.9642], ["O", 0.2227, 0.2877, 0.7362], ["Sm", 0.0483, 0.957, 0.875], ["O", 0.0272, 0.024, 0.6267], ["O", 0.1933, 0.0284, 0.6896], ["Sm", 0.7281, 0.4393, 0.7202], ["Sm", 0.3539, 0.2441, 0.7073], ["O", 0.8782, 0.3627, 0.7254], ["Sm", 0.468, 0.1301, 0.8907], ["Sm", 0.7667, 0.5169, 0.7961], ["O", 0.7945, 0.4746, 0.8414], ["O", 0.1638, 0.5078, 0.6859], ["O", 0.8476, 0.9438, 0.6643], ["Sm", 0.8316, 0.3195, 0.9287], ["O", 0.7847, 0.4902, 0.912], ["Sm", 0.1869, 0.6959, 0.6674], ["O", 0.9084, 0.0982, 0.7301], ["Sm", 0.0558, 0.5509, 0.7503], ["Sm", 0.4917, 0.1777, 0.7718], ["O", 0.379, 0.7988, 0.8107], ["O", 0.194, 0.783, 0.7493], ["O", 0.7012, 0.1813, 0.885], ["O", 0.8455, 0.591, 0.7517], ["Sm", 0.6085, 0.8607, 0.8003], ["O", 0.5215, 0.3413, 0.8984], ["Sm", 0.4152, 0.824, 0.7357], ["O", 0.9063, 0.7245, 0.8713], ["O", 0.0394, 0.5835, 0.795], ["Sm", 0.5149, 0.6986, 0.9394], ["O", 0.4303, 0.4241, 0.6812], ["O", 0.3492, 0.0621, 0.7348], ["O", 0.2924, 0.5955, 0.7503], ["Sm", 0.4142, 0.4723, 0.7641], ["O", 0.2464, 0.337, 0.7965], ["Sm", 0.1117, 0.4349, 0.8083], ["O", 0.5984, 0.6914, 0.7706], ["Sm", 0.8497, 0.9864, 0.934], ["O", 0.6519, 0.8472, 0.9076], ["Sm", 0.8275, 0.7998, 0.7598], ["Ta", 0.7921, 0.9744, 0.7012], ["Sm", 0.727, 0.2516, 0.8384], ["O", 0.4832, 0.5126, 0.9619], ["O", 0.0452, 0.7446, 0.6962], ["O", 0.5044, 0.0138, 0.6316], ["Sm", 0.691, 0.5328, 0.874], ["O", 0.7804, 0.6218, 0.9615], ["O", 0.3668, 0.5932, 0.9049], ["Sm", 0.6803, 0.1707, 0.6558], ["O", 0.1853, 0.5192, 0.85], ["O", 0.6043, 0.0368, 0.8235], ["Sm", 0.4115, 0.6385, 0.8617], ["O", 0.1407, 0.8315, 0.9602], ["O", 0.9339, 0.2765, 0.8324], ["O", 0.0308, 0.0599, 0.9638], ["O", 0.8319, 0.159, 0.9568], ["O", 0.862, 0.1666, 0.6798], ["Sm", 0.8838, 0.7569, 0.6702], ["Sm", 0.1208, 0.8213, 0.7926], ["O", 0.4362, 0.9116, 0.869], ["Ta", 0.9853, 0.1416, 0.6483], ["O", 0.4775, 0.5144, 0.6266], ["O", 0.1262, 0.2324, 0.6761], ["O", 0.7219, 0.2953, 0.7867], ["O", 0.6145, 0.7986, 0.8425], ["O", 0.8351, 0.0005, 0.7813], ["Sm", 0.052, 0.2729, 0.8698], ["O", 0.247, 0.0342, 0.8979], ["Sm", 0.1777, 0.5624, 0.9265], ["O", 0.4883, 0.4953, 0.8523], ["Sm", 0.3721, 0.2939, 0.8324], ["O", 0.8368, 0.1508, 0.6264], ["O", 0.3743, 0.1971, 0.9601], ["Sm", 0.2908, 0.4539, 0.6548], ["O", 0.2893, 0.6381, 0.6321], ["Sm", 0.0825, 0.1579, 0.769], ["O", 0.5651, 0.0051, 0.7619], ["O", 0.3633, 0.2049, 0.6284], ["Sm", 0.0391, 0.6393, 0.8595], ["Sm", 0.1843, 0.0257, 0.9412], ["O", 0.9037, 0.7541, 0.7984], ["O", 0.3276, 0.0321, 0.8], ["Sm", 0.7928, 0.1682, 0.7632], ["Sm", 0.5818, 0.4074, 0.942], ["O", 0.8023, 0.653, 0.6299], ["O", 0.9775, 0.8937, 0.919], ["O", 0.3338, 0.6809, 0.961], ["O", 0.6078, 0.9201, 0.7047], ["Ta", 0.3947, 0.9492, 0.8323], ["O", 0.0266, 0.3618, 0.9082], ["O", 0.1829, 0.8438, 0.8393], ["O", 0.1702, 0.8338, 0.6329], ["O", 0.1041, 0.6704, 0.9016], ["Sm", 0.586, 0.4283, 0.6512], ["Sm", 0.3346, 0.0381, 0.6541], ["O", 0.3172, 0.8606, 0.6967], ["O", 0.9098, 0.0579, 0.8843], ["O", 0.5234, 0.3815, 0.795], ["O", 0.1657, 0.1747, 0.8523], ["Sm", 0.0528, 0.3156, 0.7111], ["Sm", 0.9509, 0.6865, 0.931], ["O", 0.9949, 0.5053, 0.9569], ["O", 0.6993, 0.3327, 0.6278], ["O", 0.808, 0.8189, 0.7122]]}, "structure_after_r2scan": {"lattice_angstrom": [[9.567, 5.524, 0.0], [-9.567, 5.524, 0.0], [0.0, 0.0, 47.546]], "sites_fractional": [["Ga", 0.9996, 0.4999, 0.583], ["Ga", 0.162, 0.8298, 0.5935], ["Ga", 0.008, 0.9995, 0.5886], ["Ga", 0.1635, 0.3297, 0.5877], ["Ga", 0.3285, 0.6592, 0.5938], ["Ga", 0.3383, 0.1751, 0.5914], ["Ga", 0.4978, 0.5025, 0.5886], ["Ga", 0.6668, 0.8311, 0.5839], ["Ga", 0.4998, 0.9988, 0.5925], ["Ga", 0.6724, 0.3283, 0.5896], ["Ga", 0.831, 0.666, 0.5908], ["Ga", 0.8327, 0.1639, 0.5886], ["N", 0.168, 0.6682, 0.5772], ["N", 0.3314, 0.9988, 0.5789], ["N", 0.1711, 0.1679, 0.5751], ["N", 0.3281, 0.4986, 0.5758], ["N", 0.4962, 0.8288, 0.5784], ["N", 0.5078, 0.3375, 0.5766], ["N", 0.667, 0.6666, 0.5749], ["N", 0.8367, 0.9974, 0.576], ["N", 0.6649, 0.1589, 0.5758], ["N", 0.8335, 0.5005, 0.5757], ["N", 0.0001, 0.8296, 0.5767], ["N", 0.9966, 0.3317, 0.5751], ["Ga", 0.169, 0.6695, 0.5356], ["Ga", 0.3327, 0.0001, 0.5372], ["Ga", 0.1684, 0.1669, 0.535], ["Ga", 0.3328, 0.5006, 0.5355], ["Ga", 0.4975, 0.8329, 0.536], ["Ga", 0.5006, 0.3333, 0.5359], ["Ga", 0.6669, 0.6654, 0.5345], ["Ga", 0.8351, 0.0004, 0.5347], ["Ga", 0.6655, 0.1653, 0.5354], ["Ga", 0.8316, 0.5001, 0.5348], ["Ga", 0.0006, 0.8324, 0.536], ["Ga", 0.9998, 0.3323, 0.5342], ["N", 0.0, 0.5, 0.522], ["N", 0.1667, 0.8333, 0.522], ["N", 0.0, 0.0, 0.522], ["N", 0.1667, 0.3333, 0.522], ["N", 0.3333, 0.6667, 0.522], ["N", 0.3333, 0.1667, 0.522], ["N", 0.5, 0.5, 0.522], ["N", 0.6667, 0.8333, 0.522], ["N", 0.5, 0.0, 0.522], ["N", 0.6667, 0.3333, 0.522], ["N", 0.8333, 0.6667, 0.522], ["N", 0.8333, 0.1667, 0.522], ["Ga", 0.0, 0.5, 0.4809], ["Ga", 0.1667, 0.8333, 0.4809], ["Ga", 0.0, 0.0, 0.4809], ["Ga", 0.1667, 0.3333, 0.4809], ["Ga", 0.3333, 0.6667, 0.4809], ["Ga", 0.3333, 0.1667, 0.4809], ["Ga", 0.5, 0.5, 0.4809], ["Ga", 0.6667, 0.8333, 0.4809], ["Ga", 0.5, 0.0, 0.4809], ["Ga", 0.6667, 0.3333, 0.4809], ["Ga", 0.8333, 0.6667, 0.4809], ["Ga", 0.8333, 0.1667, 0.4809], ["N", 0.1667, 0.6667, 0.4674], ["N", 0.3333, 1.0, 0.4674], ["N", 0.1667, 0.1667, 0.4674], ["N", 0.3333, 0.5, 0.4674], ["N", 0.5, 0.8333, 0.4674], ["N", 0.5, 0.3333, 0.4674], ["N", 0.6667, 0.6667, 0.4674], ["N", 0.8333, 1.0, 0.4674], ["N", 0.6667, 0.1667, 0.4674], ["N", 0.8333, 0.5, 0.4674], ["N", 0.0, 0.8333, 0.4674], ["N", 1.0, 0.3333, 0.4674], ["Ga", 0.1667, 0.6667, 0.4262], ["Ga", 0.3333, 1.0, 0.4262], ["Ga", 0.1667, 0.1667, 0.4262], ["Ga", 0.3333, 0.5, 0.4262], ["Ga", 0.5, 0.8333, 0.4262], ["Ga", 0.5, 0.3333, 0.4262], ["Ga", 0.6667, 0.6667, 0.4262], ["Ga", 0.8333, 1.0, 0.4262], ["Ga", 0.6667, 0.1667, 0.4262], ["Ga", 0.8333, 0.5, 0.4262], ["Ga", 0.0, 0.8333, 0.4262], ["Ga", 1.0, 0.3333, 0.4262], ["N", 0.0, 0.5, 0.4128], ["N", 0.1667, 0.8333, 0.4128], ["N", 0.0, 0.0, 0.4128], ["N", 0.1667, 0.3333, 0.4128], ["N", 0.3333, 0.6667, 0.4128], ["N", 0.3333, 0.1667, 0.4128], ["N", 0.5, 0.5, 0.4128], ["N", 0.6667, 0.8333, 0.4128], ["N", 0.5, 0.0, 0.4128], ["N", 0.6667, 0.3333, 0.4128], ["N", 0.8333, 0.6667, 0.4128], ["N", 0.8333, 0.1667, 0.4128], ["Ga", 0.0, 0.5, 0.3716], ["Ga", 0.1667, 0.8333, 0.3716], ["Ga", 0.0, 0.0, 0.3716], ["Ga", 0.1667, 0.3333, 0.3716], ["Ga", 0.3333, 0.6667, 0.3716], ["Ga", 0.3333, 0.1667, 0.3716], ["Ga", 0.5, 0.5, 0.3716], ["Ga", 0.6667, 0.8333, 0.3716], ["Ga", 0.5, 0.0, 0.3716], ["Ga", 0.6667, 0.3333, 0.3716], ["Ga", 0.8333, 0.6667, 0.3716], ["Ga", 0.8333, 0.1667, 0.3716], ["N", 0.1667, 0.6667, 0.3582], ["N", 0.3333, 1.0, 0.3582], ["N", 0.1667, 0.1667, 0.3582], ["N", 0.3333, 0.5, 0.3582], ["N", 0.5, 0.8333, 0.3582], ["N", 0.5, 0.3333, 0.3582], ["N", 0.6667, 0.6667, 0.3582], ["N", 0.8333, 1.0, 0.3582], ["N", 0.6667, 0.1667, 0.3582], ["N", 0.8333, 0.5, 0.3582], ["N", 0.0, 0.8333, 0.3582], ["N", 1.0, 0.3333, 0.3582], ["H", 0.3333, 1.0, 0.3367], ["H", 0.1667, 0.1667, 0.3367], ["H", 0.3333, 0.5, 0.3367], ["H", 0.5, 0.8333, 0.3367], ["H", 0.6667, 0.6667, 0.3367], ["H", 0.6667, 0.1667, 0.3367], ["H", 0.8333, 0.5, 0.3367], ["H", 0.0, 0.8333, 0.3367], ["H", 1.0, 0.3333, 0.3367], ["Ga", 0.9968, 0.5005, 0.9972], ["Ga", 0.1576, 0.8277, 0.9986], ["Ga", 0.0016, 0.0071, 0.0005], ["Ga", 0.1648, 0.329, 0.0066], ["Ga", 0.3262, 0.6672, 0.9997], ["Ga", 0.344, 0.1775, 0.9995], ["Ga", 0.499, 0.5084, 0.0004], ["Ga", 0.679, 0.8389, 0.0011], ["Ga", 0.5004, 0.0011, 0.0065], ["Ga", 0.6708, 0.3324, 0.9993], ["Ga", 0.8227, 0.6607, 0.9983], ["Ga", 0.831, 0.1641, 0.9982], ["N", 0.1612, 0.6658, 0.0134], ["N", 0.3305, 0.9996, 0.0124], ["N", 0.1755, 0.169, 0.0153], ["N", 0.3284, 0.5016, 0.0142], ["N", 0.5012, 0.8326, 0.0128], ["N", 0.5074, 0.3424, 0.0134], ["N", 0.6647, 0.6683, 0.015], ["N", 0.8379, 0.0073, 0.015], ["N", 0.6674, 0.1661, 0.0146], ["N", 0.8344, 0.4988, 0.0134], ["N", 0.9932, 0.833, 0.0125], ["N", 0.9983, 0.3334, 0.0125], ["Ga", 0.1649, 0.6661, 0.054], ["Ga", 0.3308, 0.9995, 0.0545], ["Ga", 0.1676, 0.1656, 0.0557], ["Ga", 0.3342, 0.5013, 0.0552], ["Ga", 0.5006, 0.8318, 0.0547], ["Ga", 0.5018, 0.3351, 0.0541], ["Ga", 0.6674, 0.6666, 0.0548], ["Ga", 0.8342, 0.0014, 0.0549], ["Ga", 0.6685, 0.1684, 0.0552], ["Ga", 0.8338, 0.5005, 0.0538], ["Ga", 0.9978, 0.8324, 0.0535], ["Ga", 0.9979, 0.3338, 0.0543], ["N", 0.0, 0.5, 0.0681], ["N", 0.1667, 0.8333, 0.0681], ["N", 0.0, 0.0, 0.0681], ["N", 0.1667, 0.3333, 0.0681], ["N", 0.3333, 0.6667, 0.0681], ["N", 0.3333, 0.1667, 0.0681], ["N", 0.5, 0.5, 0.0681], ["N", 0.6667, 0.8333, 0.0681], ["N", 0.5, 0.0, 0.0681], ["N", 0.6667, 0.3333, 0.0681], ["N", 0.8333, 0.6667, 0.0681], ["N", 0.8333, 0.1667, 0.0681], ["Ga", 0.0, 0.5, 0.1092], ["Ga", 0.1667, 0.8333, 0.1092], ["Ga", 0.0, 0.0, 0.1092], ["Ga", 0.1667, 0.3333, 0.1092], ["Ga", 0.3333, 0.6667, 0.1092], ["Ga", 0.3333, 0.1667, 0.1092], ["Ga", 0.5, 0.5, 0.1092], ["Ga", 0.6667, 0.8333, 0.1092], ["Ga", 0.5, 0.0, 0.1092], ["Ga", 0.6667, 0.3333, 0.1092], ["Ga", 0.8333, 0.6667, 0.1092], ["Ga", 0.8333, 0.1667, 0.1092], ["N", 0.1667, 0.6667, 0.1227], ["N", 0.3333, 1.0, 0.1227], ["N", 0.1667, 0.1667, 0.1227], ["N", 0.3333, 0.5, 0.1227], ["N", 0.5, 0.8333, 0.1227], ["N", 0.5, 0.3333, 0.1227], ["N", 0.6667, 0.6667, 0.1227], ["N", 0.8333, 1.0, 0.1227], ["N", 0.6667, 0.1667, 0.1227], ["N", 0.8333, 0.5, 0.1227], ["N", 0.0, 0.8333, 0.1227], ["N", 1.0, 0.3333, 0.1227], ["Ga", 0.1667, 0.6667, 0.1639], ["Ga", 0.3333, 1.0, 0.1639], ["Ga", 0.1667, 0.1667, 0.1639], ["Ga", 0.3333, 0.5, 0.1639], ["Ga", 0.5, 0.8333, 0.1639], ["Ga", 0.5, 0.3333, 0.1639], ["Ga", 0.6667, 0.6667, 0.1639], ["Ga", 0.8333, 1.0, 0.1639], ["Ga", 0.6667, 0.1667, 0.1639], ["Ga", 0.8333, 0.5, 0.1639], ["Ga", 0.0, 0.8333, 0.1639], ["Ga", 1.0, 0.3333, 0.1639], ["N", 0.0, 0.5, 0.1773], ["N", 0.1667, 0.8333, 0.1773], ["N", 0.0, 0.0, 0.1773], ["N", 0.1667, 0.3333, 0.1773], ["N", 0.3333, 0.6667, 0.1773], ["N", 0.3333, 0.1667, 0.1773], ["N", 0.5, 0.5, 0.1773], ["N", 0.6667, 0.8333, 0.1773], ["N", 0.5, 0.0, 0.1773], ["N", 0.6667, 0.3333, 0.1773], ["N", 0.8333, 0.6667, 0.1773], ["N", 0.8333, 0.1667, 0.1773], ["Ga", 0.0, 0.5, 0.2185], ["Ga", 0.1667, 0.8333, 0.2185], ["Ga", 0.0, 0.0, 0.2185], ["Ga", 0.1667, 0.3333, 0.2185], ["Ga", 0.3333, 0.6667, 0.2185], ["Ga", 0.3333, 0.1667, 0.2185], ["Ga", 0.5, 0.5, 0.2185], ["Ga", 0.6667, 0.8333, 0.2185], ["Ga", 0.5, 0.0, 0.2185], ["Ga", 0.6667, 0.3333, 0.2185], ["Ga", 0.8333, 0.6667, 0.2185], ["Ga", 0.8333, 0.1667, 0.2185], ["N", 0.1667, 0.6667, 0.232], ["N", 0.3333, 1.0, 0.232], ["N", 0.1667, 0.1667, 0.232], ["N", 0.3333, 0.5, 0.232], ["N", 0.5, 0.8333, 0.232], ["N", 0.5, 0.3333, 0.232], ["N", 0.6667, 0.6667, 0.232], ["N", 0.8333, 1.0, 0.232], ["N", 0.6667, 0.1667, 0.232], ["N", 0.8333, 0.5, 0.232], ["N", 0.0, 0.8333, 0.232], ["N", 1.0, 0.3333, 0.232], ["H", 0.3333, 1.0, 0.2534], ["H", 0.1667, 0.1667, 0.2534], ["H", 0.3333, 0.5, 0.2534], ["H", 0.5, 0.8333, 0.2534], ["H", 0.6667, 0.6667, 0.2534], ["H", 0.6667, 0.1667, 0.2534], ["H", 0.8333, 0.5, 0.2534], ["H", 0.0, 0.8333, 0.2534], ["H", 1.0, 0.3333, 0.2534], ["O", 0.5319, 0.2107, 0.6783], ["Ta", 0.172, 0.8846, 0.721], ["O", 0.7743, 0.5401, 0.6787], ["O", 0.455, 0.1295, 0.8464], ["O", 0.6606, 0.2947, 0.9618], ["O", 0.9948, 0.287, 0.7644], ["Sm", 0.6715, 0.9584, 0.8704], ["O", 0.0575, 0.9139, 0.7495], ["O", 0.4943, 0.3321, 0.7383], ["O", 0.1259, 0.3058, 0.6253], ["O", 0.7149, 0.85, 0.9641], ["O", 0.2087, 0.2558, 0.7374], ["Sm", 0.0372, 0.9336, 0.8735], ["O", 0.0465, 0.0227, 0.6263], ["O", 0.1562, 0.9773, 0.687], ["Sm", 0.6975, 0.4105, 0.7153], ["Sm", 0.3316, 0.2216, 0.704], ["O", 0.8517, 0.3314, 0.7216], ["Sm", 0.4666, 0.1068, 0.8923], ["Sm", 0.7487, 0.4998, 0.7936], ["O", 0.7764, 0.4615, 0.8403], ["O", 0.1792, 0.5004, 0.6877], ["O", 0.8534, 0.939, 0.6601], ["Sm", 0.8235, 0.3167, 0.9286], ["O", 0.7541, 0.473, 0.9126], ["Sm", 0.177, 0.675, 0.6676], ["O", 0.9054, 0.0594, 0.7284], ["Sm", 0.0237, 0.5445, 0.7439], ["Sm", 0.4682, 0.1512, 0.7706], ["O", 0.3515, 0.758, 0.814], ["O", 0.2002, 0.7739, 0.7504], ["O", 0.7142, 0.1881, 0.8808], ["O", 0.8182, 0.5731, 0.7479], ["Sm", 0.5931, 0.8355, 0.7998], ["O", 0.4941, 0.3157, 0.8963], ["Sm", 0.4094, 0.7801, 0.7358], ["O", 0.8953, 0.6975, 0.8767], ["O", 0.0027, 0.5634, 0.7913], ["Sm", 0.5151, 0.7257, 0.9402], ["O", 0.4532, 0.4275, 0.6824], ["O", 0.3396, 0.0485, 0.731], ["O", 0.2385, 0.5429, 0.7511], ["Sm", 0.3929, 0.4424, 0.7624], ["O", 0.2302, 0.3148, 0.7966], ["Sm", 0.1085, 0.4338, 0.8026], ["O", 0.5576, 0.688, 0.7605], ["Sm", 0.8627, 0.021, 0.9324], ["O", 0.6302, 0.9179, 0.9142], ["Sm", 0.8045, 0.7823, 0.7539], ["Ta", 0.7943, 0.9608, 0.6974], ["Sm", 0.7132, 0.2335, 0.8337], ["O", 0.4744, 0.5223, 0.9629], ["O", 0.0388, 0.7013, 0.7023], ["O", 0.5066, 0.0037, 0.6311], ["Sm", 0.6651, 0.5178, 0.8731], ["O", 0.7752, 0.6079, 0.9622], ["O", 0.3751, 0.5908, 0.905], ["Sm", 0.6868, 0.1605, 0.6578], ["O", 0.1538, 0.4906, 0.8491], ["O", 0.5769, 0.0049, 0.8234], ["Sm", 0.3843, 0.6259, 0.8596], ["O", 0.134, 0.8226, 0.9607], ["O", 0.9219, 0.2598, 0.827], ["O", 0.038, 0.0789, 0.9652], ["O", 0.8153, 0.1602, 0.9607], ["O", 0.8813, 0.1598, 0.6793], ["Sm", 0.914, 0.7633, 0.667], ["Sm", 0.0962, 0.8029, 0.7919], ["O", 0.4105, 0.8787, 0.869], ["Ta", 0.9985, 0.1384, 0.6477], ["O", 0.4913, 0.5283, 0.6255], ["O", 0.1429, 0.225, 0.6757], ["O", 0.7015, 0.2695, 0.7826], ["O", 0.6079, 0.7702, 0.8432], ["O", 0.8117, 0.9773, 0.7796], ["Sm", 0.029, 0.2504, 0.8672], ["O", 0.2385, 0.0054, 0.8973], ["Sm", 0.1697, 0.5095, 0.9288], ["O", 0.4576, 0.4752, 0.8513], ["Sm", 0.3552, 0.2673, 0.8331], ["O", 0.8479, 0.1471, 0.6262], ["O", 0.3678, 0.1982, 0.9616], ["Sm", 0.3051, 0.4528, 0.655], ["O", 0.2888, 0.6322, 0.631], ["Sm", 0.0575, 0.1259, 0.7727], ["O", 0.5323, 0.9657, 0.7628], ["O", 0.3674, 0.2075, 0.629], ["Sm", 0.0119, 0.5992, 0.8582], ["Sm", 0.1796, 0.0209, 0.9412], ["O", 0.8699, 0.7403, 0.7961], ["O", 0.3052, 0.0093, 0.8012], ["Sm", 0.7636, 0.1372, 0.7565], ["Sm", 0.5593, 0.4, 0.9415], ["O", 0.8043, 0.6493, 0.6277], ["O", 0.9692, 0.8924, 0.9197], ["O", 0.3186, 0.6757, 0.9617], ["O", 0.6188, 0.9343, 0.7031], ["Ta", 0.3702, 0.9209, 0.8328], ["O", 0.0138, 0.2863, 0.9146], ["O", 0.158, 0.8195, 0.8399], ["O", 0.1523, 0.8173, 0.6324], ["O", 0.0509, 0.5736, 0.9022], ["Sm", 0.6022, 0.4324, 0.6484], ["Sm", 0.331, 0.0234, 0.6532], ["O", 0.315, 0.8437, 0.6958], ["O", 0.8906, 0.0259, 0.8807], ["O", 0.507, 0.3616, 0.7944], ["O", 0.1397, 0.1473, 0.8497], ["Sm", 0.0574, 0.305, 0.714], ["Sm", 0.9416, 0.6743, 0.9292], ["O", 0.9907, 0.4915, 0.9586], ["O", 0.7096, 0.322, 0.6266], ["O", 0.7914, 0.7922, 0.7053]]}, "definitions": "The barrier for holes is the channel's valence edge less the insulator's, and that for electrons is the insulator's conduction edge less the channel's. By our own rule, the glass's valence edge passes over one filled level for every 20 anions, which in oxides usually puts it 0.2 to 0.7 eV under the highest, and with nitrogen can put it further. Its conduction edge passes over up to as many empty levels that are spread over fewer than ten atoms.", "run_times": ["r²SCAN and HSE06 on the channel's crystal in our DFT code (4 atoms): 11 s on 16 vCPUs (Intel Xeon).", "melt, quench and vibrations of the glass with PET-MAD, 6 runs (99 atoms): 918 to 1,088 s each on 4 vCPUs (Intel Xeon).", "r²SCAN relaxation of the glass in our DFT code, 6 runs (99 atoms): 231 to 822 s each on 16 vCPUs (AMD EPYC, Intel Xeon).", "levels of the glass in our DFT code, once with HSE06 and twice with dielectric-dependent PBE0, 6 runs (99 atoms): 225 to 542 s each on 16 vCPUs (AMD EPYC, Intel Xeon).", "melt and quench of the insulator on the channel with PET-MAD, 10 runs (281 atoms): 718 to 1,325 s each on 16 vCPUs (AMD EPYC, Intel Xeon).", "r²SCAN relaxation of the stack in our DFT code, 10 runs (371 atoms): 453 to 1,570 s each on 16 vCPUs (AMD EPYC, Intel Xeon)."]}